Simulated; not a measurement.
{"formula": "CrMn2AlC", "space_group": "P4/mmm", "property": "a calculation that gave no result", "of": {"calculation": "magnetocrystalline anisotropy", "settings": {"functional": "r2SCAN", "self-consistent": false}}, "method": {"name": "magnetocrystalline anisotropy, for the crystal as relaxed in r²SCAN", "program": "dft"}, "notes": ["The remaining notes are on the crystal's structure and ground state.", "r²SCAN puts the magnetic metals Cr, Fe and Co too low in energy beside many of their compounds, so one that has been made can seem unstable, most of all where that element is among its competing phases.", "r²SCAN can give a metal moments that are too large, or that the real one lacks, and can choose the wrong order."], "caution": "The crystal's structure or ground state is in some doubt; see the notes after the results.", "structure": {"cell": {"a": 3.95, "c": 3.868}, "sites": [["Cr", "1a", 0, 0, 0], ["Mn", "2e", 0, 0.5, 0.5], ["Al", "1c", 0.5, 0.5, 0], ["C", "1b", 0, 0, 0.5]], "relaxed_in": "r²SCAN", "starting_structure": "a calculated one from the Alexandria database"}, "ground_state": {"method": "r²SCAN", "program": "dft", "energy_above_hull_meV_per_atom": 13, "magnetic_order": "antiferromagnetic"}, "notes_on_the_results": {"notes": ["The anisotropy is not settled, since the spins' response to spin–orbit coupling comes out unstable. An unstable response may be the method's fault, or the calculated collinear order may be no minimum.", "The remaining notes are on the crystal's structure and ground state.", "In its magnetic order, a distortion strains the crystal by up to 1.3%, which is averaged out in the structure that is given."]}, "run_times": {"this_calculation": ["r²SCAN single point with force-theorem magnetic anisotropy, stopped by an error, 3 runs (10 atoms, 7×7×7 k-mesh, spin-polarised): 27 to 71 s each on 16 vCPUs (Intel Xeon), summing to 2.4 min."]}}